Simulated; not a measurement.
{"material": "Pd(001) on ScPO₄(100) (zircon structure)", "family": "metal films on oxides and halides", "design": {"metal": "Pd(001)", "substrate": "ScPO4(100)"}, "interface": "Pd(001) on ScPO₄(100) (zircon structure)", "metal_structure": "fcc", "model": "A clean film on a clean face, at 0 K. It is strained to a common cell with at least six of its atoms to a layer, and never to a smaller one or a multiple of that, even where the two lattices match, so it usually meets the face at many different sites. The work of adhesion is the work to part them, or twice the metal's surface energy if that is less. The contact angle follows from it by the Young–Dupré equation.", "method": "r²SCAN+rVV10 with PAW at 450 eV, in the DFT code. The learned potential PET-MAD searched for the face's reconstruction and the film's placing, and DFT relaxed the lowest that it found, with the ceramic's lower half held and the film's outer layers rigid. There is no dipole correction. Each material's crystal and surface energy, and an insulator's band edges, were calculated once beforehand, and aren't among this design's timed runs.", "check_against_measurements": {"summary": "The work of adhesion was compared with published wetting, mostly read at second hand (Harding 1970, Ogino 1973, Li 1992, Gladkikh 2015, and others). Nearly all is of liquid drops, whose works were divided by 0.78, the median ratio of the liquids' measured tensions to the calculated surface energies. On 46 pairs, changes were 0.73 J/m² off, against 0.84 for predicting none, but changes of substrate alone were no better than predicting none, and Fe, Co and Ni on silica came out about 1 J/m² too low. So the least change is supported only for a change of metal. A single contact angle, fitted to all pairs, does better, at 0.60. Pairs that reacted in the laboratory were left out, though some are allowed here, such as Ti on MgO. The angle was not scored, and the height and the barrier are unchecked. Three pairs that were found later, on Y₂O₃ and BaTiO₃, were missed by 0.4 to 0.6 J/m², and leave those figures nearly as they are. Only 16 of the listed crystals were compared, so the rest are unchecked, as are films of Sb, Bi and compounds.", "properties": {"work of adhesion": {"bar": "missed, with an error in a change of 0.73 J/m² where at most 0.45 was allowed, and 73% of signs right where 80% were needed", "least_change_taken_as_resolved": "0.8 J/m²"}}, "failed": {"a work of adhesion's change between two substrates": "an error in a change of 0.68 J/m², against a bar of 0.45 and 0.60 for predicting no change"}}, "work_of_adhesion_J_per_m2": 0.83, "work_to_part_J_per_m2": 0.83, "work_to_part_before_sides_relax_J_per_m2": 0.97, "work_to_part_by_PET_MAD_J_per_m2": 0.47, "given_back_as_sides_relax_J_per_m2": {"film": 0.02, "ceramic": 0.12}, "contact_angle_degrees": 127, "metal_surface_energy_J_per_m2": 2.1, "ceramic_surface_energy_mean_of_both_faces_J_per_m2": 0.94, "first_layer_above_highest_ceramic_atom_angstrom": 1.97, "first_layer_to_nearest_ceramic_atom": {"Pd–O": {"least_angstrom": 2.13, "mean_angstrom": 2.78, "film_atoms": 10, "film_atoms_near_the_least": 5, "near_means_within_angstrom": 0.35}, "Pd–Sc": {"least_angstrom": 3.19, "mean_angstrom": 3.66, "film_atoms": 10, "film_atoms_near_the_least": 5, "near_means_within_angstrom": 0.35}, "Pd–P": {"least_angstrom": 3.25, "mean_angstrom": 3.65, "film_atoms": 10, "film_atoms_near_the_least": 5, "near_means_within_angstrom": 0.35}}, "in_the_top_angstrom_of_a_cell_of_the_bare_face": "2 O", "area_angstrom2": 76.0, "film_principal_strains": [0.052, -0.0457], "angle_as_laid_between_film_shortest_in_plane_bond_and_face_shortest_repeat_degrees": 0.0, "k_mesh": [4, 2, 1], "electron_barrier_with_HSE06_edges_eV": 2.67, "ceramic_HSE06_gap_on_its_mesh_eV": 6.75, "barrier_range_over_the_middle_atoms_eV": 0.2, "barrier_definition": "The bulk's HSE06 conduction edge, lined up on the electrostatic potential at the slab's middle atoms, less the slab's r²SCAN+rVV10 Fermi level. The range is the span of those atoms' line-ups. That span is between single sites of a thin, relaxed slab, and isn't the mean's error. In 173 test designs the innermost atoms alone moved the mean by at most about 0.25 eV.", "bulk_HSE06_and_r2SCAN_edges_seconds_on_16_CPUs": 99, "crystals": ["ScPO₄ is indexed in I41/amd, with a = 6.565 Å, c = 5.790 Å, as DFT relaxed it. It started from the Crystallography Open Database's entry 9001949, which PET-MAD relaxed first."], "structure_relaxed_by_PET_MAD": {"cell_angstrom": [[5.79, 0.0, 0.0], [0.0, 13.13, 0.0], [0.0, 0.0, 27.883]], "elements": ["O", "O", "O", "O", "Sc", "Sc", "Sc", "Sc", "P", "P", "O", "O", "P", "P", "O", "O", "O", "O", "O", "O", "O", "O", "O", "O", "O", "O", "O", "O", "Sc", "Sc", "Sc", "Sc", "P", "P", "P", "P", "O", "O", "O", "O", "O", "O", "O", "O", "O", "O", "O", "O", "O", "O", "O", "O", "Sc", "Sc", "Sc", "Sc", "P", "P", "P", "P", "O", "O", "O", "O", "O", "O", "O", "O", "O", "O", "O", "O", "Pd", "Pd", "Pd", "Pd", "Pd", "Pd", "Pd", "Pd", "Pd", "Pd", "Pd", "Pd", "Pd", "Pd", "Pd", "Pd", "Pd", "Pd", "Pd", "Pd", "Pd", "Pd", "Pd", "Pd", "Pd", "Pd", "Pd", "Pd", "Pd", "Pd", "Pd", "Pd", "Pd", "Pd", "Pd", "Pd", "Pd", "Pd", "Pd", "Pd"], "positions_angstrom": [[3.948, 0.001, 5.501], [3.948, 6.566, 5.501], [3.288, 3.282, 5.5], [3.288, 9.847, 5.5], [1.54, 3.284, 6.745], [1.54, 9.849, 6.745], [5.697, 0.0, 6.744], [5.697, 6.565, 6.744], [2.901, 0.0, 6.591], [2.901, 6.565, 6.591], [1.876, 5.397, 6.571], [1.876, 11.962, 6.571], [4.336, 3.283, 6.59], [4.336, 9.848, 6.59], [1.878, 1.169, 6.576], [1.878, 7.734, 6.576], [5.36, 2.115, 6.573], [5.36, 8.68, 6.573], [5.359, 4.452, 6.573], [5.359, 11.017, 6.573], [3.805, 13.128, 7.872], [3.805, 6.563, 7.872], [3.431, 3.284, 7.872], [3.431, 9.849, 7.872], [0.467, 13.129, 8.785], [0.467, 6.564, 8.785], [0.98, 3.283, 8.785], [0.98, 9.848, 8.785], [4.342, 0.0, 9.972], [4.342, 6.565, 9.972], [2.895, 3.282, 9.972], [2.895, 9.848, 9.972], [5.79, 3.282, 9.972], [5.79, 9.848, 9.972], [1.447, 0.0, 9.972], [1.447, 6.565, 9.972], [4.815, 4.47, 9.972], [4.815, 11.035, 9.972], [2.422, 5.378, 9.972], [2.422, 11.943, 9.972], [4.815, 2.095, 9.972], [4.815, 8.66, 9.972], [2.422, 1.187, 9.972], [2.422, 7.752, 9.972], [0.97, 3.28, 11.176], [0.97, 9.851, 11.176], [0.477, 0.001, 11.178], [0.477, 6.565, 11.173], [3.403, 3.265, 12.096], [3.403, 9.86, 12.093], [3.828, 13.132, 12.115], [3.83, 6.565, 12.081], [1.484, 3.282, 13.238], [1.484, 9.849, 13.237], [5.748, 13.13, 13.241], [5.758, 6.565, 13.23], [2.891, 13.128, 13.345], [2.886, 6.564, 13.301], [4.345, 3.286, 13.319], [4.346, 9.843, 13.316], [1.887, 1.176, 13.371], [1.888, 7.741, 13.335], [5.345, 2.107, 13.37], [5.349, 8.67, 13.333], [1.888, 5.388, 13.334], [1.884, 11.953, 13.366], [5.347, 4.46, 13.333], [5.343, 11.023, 13.365], [3.904, 13.127, 14.492], [3.921, 6.565, 14.428], [3.321, 3.304, 14.456], [3.32, 9.828, 14.452], [6.62, 9.222, 16.51], [6.341, 6.597, 16.501], [6.615, 3.971, 16.511], [6.486, 1.344, 16.524], [6.483, 11.85, 16.527], [9.586, 9.192, 16.522], [9.136, 6.599, 16.513], [9.575, 4.002, 16.525], [9.365, 1.359, 16.568], [9.355, 11.831, 16.561], [7.984, 10.53, 18.481], [7.937, 7.906, 18.489], [7.933, 5.285, 18.489], [7.981, 2.662, 18.482], [7.918, 0.031, 18.494], [5.095, 10.536, 18.491], [5.031, 7.911, 18.48], [5.028, 5.282, 18.478], [5.097, 2.655, 18.492], [5.043, 0.03, 18.489], [6.504, 9.222, 20.437], [6.504, 6.596, 20.437], [6.504, 3.97, 20.437], [6.504, 1.344, 20.437], [6.504, 11.849, 20.437], [9.399, 9.222, 20.437], [9.399, 6.596, 20.437], [9.399, 3.97, 20.437], [9.399, 1.344, 20.437], [9.399, 11.849, 20.437], [7.952, 10.536, 22.383], [7.952, 7.91, 22.383], [7.952, 5.284, 22.383], [7.952, 2.658, 22.383], [7.952, 0.032, 22.383], [5.057, 10.536, 22.383], [5.057, 7.91, 22.383], [5.057, 5.284, 22.383], [5.057, 2.658, 22.383], [5.057, 0.032, 22.383]]}, "structure_relaxed_by_DFT": {"cell_angstrom": [[5.79, 0.0, 0.0], [0.0, 13.13, 0.0], [0.0, 0.0, 27.883]], "elements": ["O", "O", "O", "O", "Sc", "Sc", "Sc", "Sc", "P", "P", "O", "O", "P", "P", "O", "O", "O", "O", "O", "O", "O", "O", "O", "O", "O", "O", "O", "O", "Sc", "Sc", "Sc", "Sc", "P", "P", "P", "P", "O", "O", "O", "O", "O", "O", "O", "O", "O", "O", "O", "O", "O", "O", "O", "O", "Sc", "Sc", "Sc", "Sc", "P", "P", "P", "P", "O", "O", "O", "O", "O", "O", "O", "O", "O", "O", "O", "O", "Pd", "Pd", "Pd", "Pd", "Pd", "Pd", "Pd", "Pd", "Pd", "Pd", "Pd", "Pd", "Pd", "Pd", "Pd", "Pd", "Pd", "Pd", "Pd", "Pd", "Pd", "Pd", "Pd", "Pd", "Pd", "Pd", "Pd", "Pd", "Pd", "Pd", "Pd", "Pd", "Pd", "Pd", "Pd", "Pd", "Pd", "Pd", "Pd", "Pd"], "positions_angstrom": [[3.948, 0.001, 5.501], [3.948, 6.566, 5.501], [3.288, 3.282, 5.5], [3.288, 9.847, 5.5], [1.54, 3.284, 6.745], [1.54, 9.849, 6.745], [5.697, 0.0, 6.744], [5.697, 6.565, 6.744], [2.901, 0.0, 6.591], [2.901, 6.565, 6.591], [1.876, 5.397, 6.571], [1.876, 11.962, 6.571], [4.336, 3.283, 6.59], [4.336, 9.848, 6.59], [1.878, 1.169, 6.576], [1.878, 7.734, 6.576], [5.36, 2.115, 6.573], [5.36, 8.68, 6.573], [5.359, 4.452, 6.573], [5.359, 11.017, 6.573], [3.805, 13.128, 7.872], [3.805, 6.563, 7.872], [3.431, 3.284, 7.872], [3.431, 9.849, 7.872], [0.467, 13.129, 8.785], [0.467, 6.564, 8.785], [0.98, 3.283, 8.785], [0.98, 9.848, 8.785], [4.342, 0.0, 9.972], [4.342, 6.565, 9.972], [2.895, 3.282, 9.972], [2.895, 9.848, 9.972], [5.79, 3.282, 9.972], [5.79, 9.848, 9.972], [1.447, 0.0, 9.972], [1.447, 6.565, 9.972], [4.815, 4.47, 9.972], [4.815, 11.035, 9.972], [2.422, 5.378, 9.972], [2.422, 11.943, 9.972], [4.815, 2.095, 9.972], [4.815, 8.66, 9.972], [2.422, 1.187, 9.972], [2.422, 7.752, 9.972], [0.977, 3.279, 11.162], [0.977, 9.85, 11.161], [0.47, 0.0, 11.164], [0.47, 6.565, 11.16], [3.398, 3.269, 12.049], [3.397, 9.859, 12.046], [3.835, 13.13, 12.072], [3.839, 6.563, 12.032], [1.479, 3.285, 13.264], [1.478, 9.843, 13.263], [5.748, 13.128, 13.263], [5.76, 6.564, 13.259], [2.88, 13.128, 13.286], [2.883, 6.564, 13.239], [4.353, 3.282, 13.26], [4.352, 9.846, 13.256], [1.888, 1.178, 13.308], [1.895, 7.744, 13.268], [5.34, 2.1, 13.296], [5.344, 8.668, 13.273], [1.896, 5.384, 13.27], [1.887, 11.95, 13.305], [5.345, 4.459, 13.276], [5.34, 11.027, 13.293], [3.891, 13.127, 14.44], [3.915, 6.564, 14.368], [3.329, 3.288, 14.399], [3.328, 9.84, 14.394], [6.564, 9.225, 16.384], [6.432, 6.596, 16.381], [6.559, 3.966, 16.384], [6.502, 1.344, 16.387], [6.501, 11.85, 16.385], [9.524, 9.197, 16.432], [9.229, 6.597, 16.44], [9.511, 3.994, 16.431], [9.396, 1.355, 16.452], [9.394, 11.835, 16.445], [7.975, 10.536, 18.34], [7.947, 7.912, 18.36], [7.944, 5.279, 18.36], [7.97, 2.655, 18.342], [7.936, 0.03, 18.352], [5.09, 10.538, 18.359], [5.045, 7.911, 18.347], [5.042, 5.28, 18.345], [5.089, 2.653, 18.359], [5.071, 0.03, 18.349], [6.51, 9.221, 20.274], [6.51, 6.595, 20.274], [6.51, 3.969, 20.274], [6.51, 1.343, 20.274], [6.51, 11.847, 20.274], [9.405, 9.221, 20.274], [9.405, 6.595, 20.274], [9.405, 3.969, 20.274], [9.405, 1.343, 20.274], [9.405, 11.847, 20.274], [7.957, 10.534, 22.219], [7.957, 7.908, 22.219], [7.957, 5.282, 22.219], [7.957, 2.656, 22.219], [7.957, 0.03, 22.219], [5.062, 10.534, 22.219], [5.062, 7.908, 22.219], [5.062, 5.282, 22.219], [5.062, 2.656, 22.219], [5.062, 0.03, 22.219]]}, "run_times": ["search of a film's placings with PET-MAD (112 atoms): 90 s on 16 vCPUs (AMD EPYC).", "r²SCAN+rVV10 relaxation of a slab, 5 runs (40 to 112 atoms): 44 to 189 s each on 16 vCPUs (AMD EPYC, Intel Xeon).", "r²SCAN+rVV10 levels of a slab (112 atoms): 60 s on 16 vCPUs (AMD EPYC)."]}